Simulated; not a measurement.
{"formula": "CaBePH", "space_group": "P3m1", "property": "refractive index and optical absorption", "method": {"name": "r²SCAN by independent particles, moved to HSE06's gap, without excitons, local fields, phonons or spin–orbit coupling", "program": "dft", "known_error": "In our tests on 54 crystals with direct gaps over 1.2 eV, it missed the refractive index measured below the gap by 3% on average, while Abbe numbers were about a quarter too high, and absorption near the edge was often only half the measured."}, "notes": ["The onsets share the error of HSE06's gap. In our tests on 150 semiconductors to which it gave 1 to 4 eV, HSE06 missed the measured gap by 0.3 eV on average, and was up to about 1 eV too narrow in ionic ones.", "The remaining notes are on the crystal's structure and ground state.", "The gap in r²SCAN is typically 20 to 30% too narrow, by our tests."], "caution": "Some of these results are doubtful; see the notes after them.", "values": {"refractive_index_at_long_wavelengths": 2.72, "electronic_permittivity": 7.4, "refractive_index_at_589_nm": 2.94, "refractive_index_at_589_nm_by_polarisation": {"across c": 2.97, "along c": 2.89}, "birefringence_at_long_wavelengths": 0.077, "birefringence_at_589_nm": 0.073, "abbe_number": null, "onset_of_direct_absorption_at_1_per_μm_eV": 3.12, "onset_above_band_gap_eV": 1.32, "onset_of_direct_absorption_at_10_per_μm_eV": 3.35, "direct_absorption_at_589_nm_per_μm": 0, "efficiency_of_an_ideal_solar_cell_0.5_μm_thick_by_direct_absorption_percent": 1.7}, "structure": {"cell": {"a": 3.767, "c": 4.408}, "sites": [["Ca", "1a", 0, 0, 0], ["Be", "1b", "1/3", "2/3", 0.44], ["P", "1c", "2/3", "1/3", 0.5408], ["H", "1b", "1/3", "2/3", 0.1067]], "relaxed_in": "r²SCAN", "starting_structure": "a calculated one from the Alexandria database"}, "ground_state": {"method": "r²SCAN", "program": "dft", "energy_above_hull_meV_per_atom": 0, "magnetic_order": "none"}, "notes_on_the_results": {"notes": ["Every transition is moved up by 0.53 eV, which makes the least direct gap 3.06 eV, as in HSE06. The band gap in HSE06 is 1.81 eV, and without phonons nothing is absorbed between the two.", "The transition across r²SCAN's least direct gap, at A, is allowed: its Kane energy 2|p|²/m is 3.62 eV, as a mean over polarisations (5.4 across c and 0.00 along c). That is summed over the 2 transitions within about 0.03 eV of the lowest.", "Some polarisation reaches 1 per μm at 3.09 eV, and at 3.27 eV all of them do, a spread of 0.18 eV. By axis, it is first reached at 3.09 eV across c and 3.27 eV along c.", "Up to 10 eV, the mean ε₂, smoothed by 0.1 eV, has a peak of 16 at 4.7 eV.", "The mean index rises by 0.1992 from 656 to 486 nm, for an Abbe number of 9.8, which doesn't count, since with phonons the crystal would absorb some of that light across its indirect gap.", "Sunlight (AM1.5G) offers 19.5 mA/cm² above the band gap of 1.81 eV, of which a film 500 nm thick on a mirror, with no reflection at its front, absorbs 1.3 by direct transitions. With only the radiative loss of a perfect absorber with that gap, a film's efficiency would be 1.7%. With so indirect a gap a real film also absorbs with a phonon's help, as silicon does, and could be far more efficient."]}, "run_times": {"this_property": ["HSE06 single point (4 atoms, 288 k-points): 6 s on 16 vCPUs (Intel Xeon).", "r²SCAN single point with independent-particle optics (4 atoms, 448 k-points, 27 bands, k·p interpolation between the k-points): 13 s on 4 vCPUs (AMD EPYC).", "r²SCAN single point with independent-particle optics (4 atoms, 448 k-points, 1 k-point for the optics, 13 empty bands): 4 s on 4 vCPUs (AMD EPYC).", "Together these used 2.7 vCPU-minutes."]}}